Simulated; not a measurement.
{"material": "amorphous Hf₅₆La₄₄ oxide", "nominal_atomic_percent": {"Hf": 20.14, "La": 15.83, "O": 64.03}, "how_its_cells_were_made": "The learned potential PET-MAD-S 1.6 cooled 6 melts of about 101 atoms (starting temperature 4300 to 4500 K) at 95 to 98 K/ps, with its pressure corrected to DFT's, to 45% of their starting temperature, and then to 300 K in a few ps. VASP, in r²SCAN+rVV10 without spin, then relaxed each glass's atoms and volume at 0 K. Springs kept the hot anions from pairing. So fast a quench leaves more disorder than a real glass has, and the composition may really crystallise or unmix.", "cell": "Number 5 of 6. One cell's values scatter about the glass's.", "atoms_in_the_cell": {"Hf": 20, "La": 16, "O": 64}, "structure": {"method": "A learned potential's quench, last relaxed in r²SCAN+rVV10 by our DFT code.", "cubic_cell_side_angstrom": 11.24, "positions_angstrom": {"Hf": [[11.13, 6.87, 2.79], [6.4, 3.02, 10.91], [8.65, 4.51, 3.91], [6.2, 9.0, 9.39], [6.51, 1.46, 3.34], [5.3, 4.74, 3.65], [10.07, 4.68, 0.36], [9.32, 8.49, 0.52], [8.55, 5.54, 8.89], [2.56, 3.36, 9.51], [3.5, 8.8, 7.64], [9.38, 1.68, 1.6], [9.51, 1.41, 5.18], [3.61, 9.57, 0.2], [0.71, 1.16, 10.83], [1.88, 9.27, 5.25], [6.93, 10.82, 0.62], [4.22, 0.57, 8.91], [9.13, 8.8, 8.7], [11.2, 3.73, 6.88]], "La": [[6.14, 3.35, 6.88], [2.53, 5.76, 5.82], [6.69, 10.82, 6.29], [3.37, 1.26, 5.18], [4.93, 8.98, 3.46], [0.78, 10.74, 2.68], [9.01, 1.86, 8.88], [6.76, 6.44, 0.94], [0.83, 3.47, 3.38], [9.66, 8.89, 5.24], [3.59, 1.81, 1.42], [0.72, 11.09, 7.63], [2.93, 5.87, 1.36], [0.83, 6.82, 8.94], [6.58, 6.96, 6.27], [4.64, 5.85, 9.26]], "O": [[9.63, 6.32, 3.92], [10.63, 1.66, 6.84], [5.35, 4.74, 0.06], [10.52, 1.37, 3.31], [7.91, 1.58, 6.57], [2.92, 6.86, 7.99], [9.23, 7.06, 7.66], [4.78, 5.4, 5.46], [4.81, 1.37, 7.19], [5.45, 0.07, 4.3], [5.49, 10.8, 10.32], [9.96, 9.86, 7.32], [1.89, 2.76, 0.2], [1.37, 8.7, 7.19], [5.11, 10.15, 7.98], [0.52, 5.63, 6.98], [2.49, 5.28, 10.27], [7.26, 4.89, 5.22], [2.29, 1.16, 9.18], [8.12, 2.42, 3.93], [7.05, 4.72, 2.59], [2.12, 1.56, 3.19], [9.27, 6.59, 1.12], [10.53, 8.46, 10.14], [9.65, 3.7, 2.18], [10.67, 0.29, 0.93], [2.2, 11.17, 0.57], [4.47, 2.17, 10.3], [3.04, 9.72, 9.46], [7.41, 9.08, 7.7], [10.77, 0.42, 9.47], [6.71, 5.35, 8.09], [0.38, 10.68, 5.17], [2.88, 10.2, 3.79], [0.44, 5.49, 1.31], [3.65, 8.19, 5.59], [8.7, 10.87, 4.88], [0.81, 3.29, 8.66], [7.89, 0.34, 2.25], [6.81, 8.71, 4.88], [1.66, 3.39, 5.61], [2.72, 8.28, 1.32], [5.31, 2.75, 4.4], [6.79, 2.63, 9.03], [5.26, 7.73, 8.08], [7.9, 1.47, 11.22], [7.48, 8.95, 1.31], [10.61, 8.74, 1.99], [5.92, 2.07, 1.54], [8.07, 4.48, 10.78], [1.51, 5.83, 3.58], [3.84, 3.98, 8.1], [3.65, 4.08, 2.66], [5.0, 6.58, 2.68], [10.4, 2.66, 11.17], [0.54, 8.18, 4.26], [9.31, 4.0, 7.84], [10.37, 5.54, 9.87], [10.17, 3.6, 5.01], [5.03, 8.05, 10.83], [2.9, 10.67, 6.61], [7.75, 7.39, 9.96], [8.06, 9.95, 10.25], [5.01, 10.45, 1.51]]}}, "density": {"method": "The volume that VASP's r²SCAN+rVV10 gave after the learned potential's quench.", "known_error": "It was 4% from the measured density (root mean square) in 45 oxide glasses and dense films.", "g_per_cm3": 7.97}, "thermal_conductivity": {"method": "Calculated by the harmonic theory of Allen and Feldman, in r²SCAN+rVV10 without spin, by our plane-wave PAW DFT code. That relaxed the cell's atoms again at its volume, to 0.003 eV/Å, and found its force constants by perturbation theory, at 500 eV and Γ. They were interpolated to 4×4×4 wavevectors, with the long-ranged forces of the Born charges. A mode's diffusivity sums its couplings to the others by the heat flux, and we gave that sum's delta function a Gaussian's standard deviation of 0.98 meV, which is four spacings of the lower half of the modes. The modes have Bose–Einstein statistics, and the structure is frozen at every temperature. Anharmonicity, the long free paths of sound waves, any electrons' heat and a film's interfaces are left out.", "known_error": "It usually reads low, and it failed its check on films. For about 55 bulk oxide glasses at room temperature, it gave a median 0.8 of the measured value, and 0.65 to 1.1 for eight in ten. About a quarter of those were measured as diffusivities, which we multiplied by our own heat capacities. For 19 oxide and nitride films the median was 0.8 too, but that range was 0.5 to 1.6, and it predicted the changes between one laboratory's films no better than assuming none. In–Zn and In–Ga–Zn oxides read 0.45 to 0.75, and no oxide of Hf or Zr could be checked. Other temperatures are nearly unchecked, and the cold values can be much lower still, as Si₃N₄'s was at 100 K.", "cautions": ["Some of these results are doubtful; see the notes after them."], "at_300_k_w_per_m_k": 0.77, "along_x_y_and_z_at_300_k_w_per_m_k": [0.784, 0.757, 0.77], "by_temperature_w_per_m_k": {"100 K": 0.416, "150 K": 0.556, "200 K": 0.655, "250 K": 0.724, "300 K": 0.77, "400 K": 0.827, "500 K": 0.857, "600 K": 0.875}, "notes_on_the_results": {"cautions": ["In this cell, some interpolated modes away from Γ are imaginary, and are left out."]}}, "dielectric_response": {"method": "Perturbation theory in r²SCAN+rVV10 by our DFT code, on a shifted 2×2×2 mesh, with the ions' part from the harmonic modes at Γ. One soft mode can dominate that part in a cell.", "known_error": "These weren't themselves checked against measurements. In 356 oxide cells both constants were a median 2% above those of a method in VASP, whose static constant erred by about 25% against measured oxides. That one was 1.6 to 1.8 times too high for five of nine films with much La or Zr, and only 0.4 to 0.6 of the four highest measured constants, those of Nb₂O₅, SrTa₂O₆, LaLuO₃ and a bismuth borate.", "electronic_dielectric_constant": 4.28, "static_dielectric_constant": 24.1, "mean_born_charges_e": {"Hf": 4.81, "La": 4.18, "O": -2.55}}, "run_times": ["r²SCAN+rVV10 relaxation, perturbation theory with a field and Allen–Feldman sums in our DFT code (100 atoms): 883 s on 16 vCPUs (AMD EPYC)."]}